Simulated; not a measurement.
{"formula": "CsSrTiF6", "space_group": "Imma", "property": "relaxed structure and formation energy", "method": {"name": "r²SCAN+U (U = 1.4 eV on Ti)", "program": "dft", "known_error": "On oxides and halides with a U in our tests, it missed measured formation enthalpies by 0.03 eV per atom and volumes by 1% on average. Its competing phases and elements may have used any of our builds. Put on one zero, their energies agreed within 0.13 meV per atom in nine of ten, but about one magnetic run in fifty ended in another state."}, "notes": ["A learned potential took the relaxation's first steps, and DFT finished it. No distortion of lower symmetry was looked for, except any that an order of spins or orbitals brings, so the crystal may be unstable against one.", "The hull is built from a list of measured and predicted phases of these elements, in the same method. Most of those were relaxed by a learned potential and then loosely by DFT, which in a few left the potential's cell as it was.", "The energies of the metals with a U, and of O₂, F₂ and Cl₂, each have a shift that is fitted to measured formation enthalpies.", "In our tests on fluorides of Cr and Co, the method favoured the metal's higher valence by about 0.2 eV per metal atom, which bears on the energy above the hull.", "A label such as F1 counts that element's sites, in the structure's order.", "The formation energy is relative to bcc Cs, fcc Sr (ferromagnetic in r²SCAN, unlike the real metal; the moments lower that metal by about 8 meV per Sr atom), Ti's fitted energy and F₂'s fitted energy.", "Our list of phases has no other structure of this formula, so none was compared.", "In our tests on five chlorides and bromides, the gap in r²SCAN with a U was up to 1.5 eV too narrow. We have tested no fluoride, whose gap may be several eV too narrow.", "r²SCAN+U can choose the wrong magnetic order, or give one to a crystal that really has none.", "A U can give moments to a compound with one d electron that really has none, as it does the metal SrVO₃, and VO₂, whose ions really pair."], "caution": "Some of these results are doubtful; see the notes after them.", "values": {"formation_energy_eV_per_atom": -3.748, "energy_above_hull_meV_per_atom": 41, "band_gap_eV": 2.0, "gap_is_direct": true, "least_direct_gap_eV": 2.0, "density_g_per_cm3": 3.92, "volume_Å3_per_atom": 18.01, "magnetic_order": "ferromagnetic", "kind_of_order_is_decided_in_this_method": false, "net_moment_μB_per_formula_unit": 1.0, "dimensions_of_bonding": 3, "is_polar": false, "nearest_neighbours_Å": {"Ti–F": 1.95, "Sr–F": 2.36, "Cs–F": 2.99}, "neighbours": {"Cs": "9 F (1 at 2.99, 4 at 3.16 and 4 at 3.21 Å) [2 more F at 3.82 Å]", "Sr": "8 F (2 at 2.36, 4 at 2.54 and 2 at 2.79 Å)", "Ti": "6 F (4 at 1.95 and 2 at 2.03 Å) [TiF₆ octahedron, angles 82 to 98°]", "F1": "2 Ti at 2.03 Å (140° apart) and 2 Sr at 2.79 Å", "F2": "2 Sr at 2.36 Å (119° apart) and 1 Cs at 2.99 Å", "F3": "1 Ti at 1.95 Å, 1 Sr at 2.54 Å and 2 Cs at 3.16 and 3.21 Å"}, "shortest_distances_of_other_pairs_Å": {"Sr–Ti": 3.82, "Ti–Ti": 3.82}, "lowest_mixture_of_other_formulas": [{"formula": "CsTiF4", "space_group": "P4/nmm", "share_of_atoms": 0.667, "formation_energy_eV_per_atom": -3.555, "structure_is_from": "the Materials Project"}, {"formula": "SrF2", "space_group": "Fm-3m", "share_of_atoms": 0.333, "formation_energy_eV_per_atom": -4.254, "structure_is_from": "the Materials Project"}], "energy_above_that_mixture_meV_per_atom": 41}, "structure": {"cell": {"a": 7.641, "b": 8.117, "c": 10.451}, "sites": [["Cs", "4e", 0, 0.25, 0.5996], ["Sr", "4a", 0, 0, 0], ["Ti", "4c", 0.25, 0.25, 0.25], ["F", "4e", 0, 0.25, 0.1837], ["F", "4e", 0, 0.25, 0.8855], ["F", "16j", 0.2244, 0.0762, 0.3776]], "relaxed_in": "r²SCAN+U (U = 1.4 eV on Ti)", "before_relaxation": {"source": "a calculated one from the Alexandria database", "space_group": "Imma", "cell": {"a": 7.895, "b": 8.259, "c": 10.67}, "sites": [["Cs", "4e", 0, 0.25, 0.6004], ["Sr", "4a", 0, 0, 0], ["Ti", "4c", 0.25, 0.25, 0.25], ["F", "4e", 0, 0.25, 0.2225], ["F", "4e", 0, 0.25, 0.8885], ["F", "16j", 0.2384, 0.0816, 0.3808]]}}, "notes_on_the_results": {"notes": ["The crystal's relaxation moved far from the starting structure.", "Through its 8 F, Sr shares edges with 2 Sr and 4 Ti. Through its 6 F, Ti shares edges with 4 Sr, and corners with 2 Ti (Ti–F–Ti 140°). That count leaves out Cs.", "The magnetic order is undecided, since the lowest states are too close to rank with confidence.", "Occupations of the d shells' natural orbitals, out of 1 for each spin, with U = 1.4 eV on Ti: Ti, majority 0.98, 0.21, 0.16, 0.11, 0.09 and minority 0.19, 0.15, 0.10, 0.08, 0.07.", "The electrons with a U may settle in several states, and this is the lowest that a search found in this cell.", "The band gap is direct, at the zone-boundary point k = (0, 0, 1). Both edges of the gap belong to the majority spin. The conduction bands are as low at Γ, to within 0.01 eV. Here k is in the reciprocal axes of the conventional cell."]}, "run_times": {"relaxation_and_ground_state": ["The learned potential PET-MAD, first guess at the structure, which DFT may not use (18 atoms): 18 s on 4 vCPUs (AMD EPYC).", "r²SCAN+U single point, 13 runs: from 14 s (18 atoms, 3×3×3 k-mesh, light settings) to 60 s (36 atoms, 12 k-points, spin-polarised, light settings) on 4 vCPUs (Intel Xeon), summing to 6.5 min.", "r²SCAN+U single point, 7 runs (spin-polarised): from 11 s (36 atoms, 16 k-points, light settings) to 42 s (72 atoms, 12 k-points, light settings) on 16 vCPUs (Intel Xeon), summing to 2.5 min.", "r²SCAN+U search for the lowest filling of the orbitals, 2 runs (18 atoms, 2×2×2 k-mesh, spin-polarised, light settings): 23 s to 6.4 min each on 4 vCPUs (Intel Xeon).", "r²SCAN+U relaxation (18 atoms, 3×3×3 k-mesh, spin-polarised, 7 steps): 21 s on 16 vCPUs (Intel Xeon).", "r²SCAN+U single point with band energies, 2 runs (18 atoms, 128 k-points, spin-polarised): 25 s (bands at 14 k-points) and 46 s (bands at 54 k-points) on 16 vCPUs (Intel Xeon).", "Together these used 2.0 vCPU-hours."]}}